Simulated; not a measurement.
{"formula": "Ca2CdAs2", "space_group": "Cmc2_1", "property": "Seebeck coefficient against doping and temperature", "of": {"carriers": "holes"}, "method": {"name": "Boltzmann equation at a constant relaxation time, on r²SCAN's bands with spin–orbit coupling and without rVV10", "program": "The DFT code and BoltzTraP2 26.3.1", "known_error": "In our only tests with gaps over 1 eV in r²SCAN, on three oxides and TiCoSb, whose gaps reach 2.2 eV, it fell short of all 14 measured coefficients, typically by a third. Our checks add no k-points between the lines that a note describes, so a value can occasionally be off by several times what they show, above all where many bands cross near an edge, as in a supercell."}, "notes": ["Each mass is that of one parabolic band with as many holes and the same conductivity or Seebeck coefficient.", "The values without an axis are for grains of all orientations side by side.", "While one sign of carrier conducts, the coefficient depends on how the relaxation time changes with energy, and not on its length. The second set of values has scattering in proportion to the density of states, which in doped crystals missed measurements by more, nearly always falling short, and sometimes had the wrong sign.", "Doping only moves the Fermi level in the static crystal's bands, which is crude at 10²¹ per cm³. Phonon drag and polarons are left out, and whether the crystal can be so doped or so heated isn't calculated.", "The remaining notes are on the crystal's structure and ground state.", "The gap in r²SCAN+rVV10 is typically 20 to 30% too narrow, by our tests."], "structure": {"cell": {"a": 4.298, "b": 16.37, "c": 7.125}, "sites": [["Ca", "4a", 0, 0.0327, 0], ["Ca", "4a", 0, 0.2001, 0.3433], ["Cd", "4a", 0, 0.4015, 0.1643], ["As", "4a", 0, 0.1807, 0.7708], ["As", "4a", 0, 0.4356, 0.7879]], "relaxed_in": "r²SCAN+rVV10", "starting_structure": "a measured one from the Crystallography Open Database"}, "values": {"net_doping_per_cm3": [1e+18, 1e+19, 1e+20, 1e+21], "seebeck_coefficient_microvolt_per_K": {"300 K": [420, 236, 102, 43], "600 K": [550, 356, 184, 81], "900 K": [630, 434, 249, 113]}, "seebeck_coefficient_with_scattering_by_density_of_states_microvolt_per_K": {"300 K": [333, 152, 44, 8], "600 K": [451, 258, 96, 18], "900 K": [523, 328, 147, 35]}, "seebeck_coefficient_by_axis_microvolt_per_K": {"a": {"300 K": [406, 221, 93, 43], "600 K": [536, 342, 176, 80], "900 K": [620, 425, 242, 113]}, "b": {"300 K": [443, 256, 108, 41], "600 K": [562, 366, 188, 79], "900 K": [635, 438, 251, 113]}, "c": {"300 K": [436, 254, 114, 47], "600 K": [569, 374, 196, 83], "900 K": [643, 446, 258, 112]}}, "conductivity_over_relaxation_time_1e18_per_ohm_m_s": {"300 K": [0.054, 0.51, 4.2, 27], "600 K": [0.042, 0.41, 3.7, 26], "900 K": [0.035, 0.35, 3.3, 25]}, "conductivity_over_relaxation_time_by_axis_1e18_per_ohm_m_s": {"a": {"300 K": [0.093, 0.86, 6.2, 37], "600 K": [0.065, 0.63, 5.4, 36], "900 K": [0.051, 0.5, 4.6, 34]}, "b": {"300 K": [0.038, 0.38, 3.6, 23], "600 K": [0.034, 0.34, 3.2, 22], "900 K": [0.03, 0.29, 2.8, 21]}, "c": {"300 K": [0.03, 0.29, 2.8, 21], "600 K": [0.027, 0.27, 2.6, 20], "900 K": [0.024, 0.24, 2.3, 19]}}, "undoped_seebeck_coefficient_microvolt_per_K": {"600 K": -431, "900 K": -248}, "undoped_seebeck_coefficient_with_scattering_by_density_of_states_microvolt_per_K": {"600 K": -866, "900 K": -495}, "undoped_seebeck_coefficient_by_axis_microvolt_per_K": {"a": {"600 K": -417, "900 K": -325}, "b": {"600 K": -362, "900 K": null}, "c": {"600 K": -531, "900 K": -215}}, "undoped_conductivity_over_relaxation_time_1e18_per_ohm_m_s": {"600 K": 7.2e-06, "900 K": 0.0012}, "undoped_conductivity_over_relaxation_time_by_axis_1e18_per_ohm_m_s": {"a": {"600 K": 1.1e-05, "900 K": 0.0019}, "b": {"600 K": 5.7e-06, "900 K": 0.00084}, "c": {"600 K": 5.4e-06, "900 K": 0.0008}}, "undoped_carriers_of_each_sign_per_cm3": {"600 K": 57000000000000.0, "900 K": 1.2e+16}, "fermi_level_below_the_valence_band_top_eV": {"300 K": [-0.06, 0.01, 0.11, 0.33], "600 K": [-0.19, -0.07, 0.08, 0.32], "900 K": [-0.35, -0.17, 0.02, 0.29]}, "conductivity_mass_in_electron_masses": {"300 K": [0.53, 0.55, 0.67, 1.1], "600 K": [0.67, 0.68, 0.75, 1.1], "900 K": [0.81, 0.81, 0.86, 1.1]}, "seebeck_mass_in_electron_masses": {"300 K": [0.57, 0.61, 0.8, 1.5], "600 K": [0.78, 0.79, 0.9, 1.4], "900 K": [0.96, 0.97, 1.0, 1.4]}, "highest_power_factor_over_relaxation_time_1e10_W_per_m_K2_s": {"300 K": 5.0, "600 K": 17, "900 K": 31}, "doping_at_that_power_factor_per_cm3": {"300 K": 1e+21, "600 K": 1e+21, "900 K": 1e+21}, "seebeck_coefficient_at_that_power_factor_microvolt_per_K": {"300 K": 43, "600 K": 81, "900 K": 115}, "with_a_coefficient_of_at_least_100_microvolt_per_K": {"highest_power_factor_over_relaxation_time_1e10_W_per_m_K2_s": {"300 K": 4.4, "600 K": 16}, "doping_at_that_power_factor_per_cm3": {"300 K": 1e+20, "600 K": 5e+20}, "seebeck_coefficient_at_that_power_factor_microvolt_per_K": {"300 K": 104, "600 K": 100}}, "gap_of_these_bands_eV": 1.34}, "ground_state": {"method": "r²SCAN+rVV10", "program": "dft", "energy_above_hull_meV_per_atom": 0, "magnetic_order": "none"}, "notes_on_the_results": {"notes": ["The bands have a gap of 1.34 eV, against a gap of 1.39 eV without spin–orbit coupling.", "Within 0.3 eV of their top, the valence bands have maxima at Γ (one valley), at Γ (one valley, 0.07 eV lower) and at Γ (one valley, 0.30 eV lower).", "The sums count the calculated bands' states within 1.2 eV of the band edges, with BoltzTraP2's limit on the Fermi function's argument (fd._FD_XMAX) set to 60. For the second set, our script finds the mean squared velocity at each energy in bins of 0.005 meV, on up to eight randomly shifted k-meshes.", "BoltzTraP2 interpolated the bands from 369 k-points that symmetry leaves distinct, and misses further points near the edges by about 1 meV. The crystal's lattice planes lie up to 8.2 Å apart, so each k-point near a band edge was put on a line of 12 across the zone, at right angles to those planes. As a check, the sums were repeated with lines of half as many, and with a Fourier series that is smoother from one line to the next, each time with other random shifts. That changes the given tables of Seebeck coefficients and conductivities by 4% or less, with a coefficient's size taken as at least 86 μV/K and at most 500. Any that it changes by over 5%, or doesn't give, is null, as is an axis's coefficient wherever its conductivity is. So is any mass or power factor that rests on one, or itself changes by over 10%, or whose best doping isn't settled.", "The undoped values hang on the gap, and the coefficient above all on the assumption that electrons and holes have the same relaxation time. At 600 and 900 K they hold only for a perfect crystal, since a real one's defects can outnumber so few carriers. At 300 K so few carriers cross the gap that they aren't given.", "The highest power factor is sought among the dopings of 10¹⁷ to 10²¹ per cm³ that give the coefficient the carriers' own sign, and leave the Fermi level within 0.5 eV of the gap. At 300 and 600 K it is still rising at one of those limits. At 300 and 600 K its coefficient is under 100 μV/K in size, so the carriers' own conduction of heat would leave a poor thermoelectric."]}, "run_times": {"this_property": ["r²SCAN single point, 2 runs (10 atoms): 10 s (48 k-points) and 14 s (162 k-points) on 4 vCPUs.", "r²SCAN single point with band energies, 2 runs (10 atoms, 48 k-points): 16 s (bands at 4 k-points) and 24 s (bands at 66 k-points) on 4 vCPUs (Intel Xeon).", "r²SCAN+SOC single point with band energies, 4 runs (10 atoms, 48 k-points): from 11 s (bands at 4 k-points) to 42 s (bands at 74 k-points) on 16 vCPUs (AMD EPYC), summing to 1.7 min.", "r²SCAN+SOC single point with band energies (10 atoms, 48 k-points, bands at 215 k-points): 3.0 min on 16 vCPUs (Intel Xeon).", "BoltzTraP2, band interpolation and Boltzmann transport, 3 runs (10 atoms, 20 bands): from 26 s to 42 s (both of those: 369 irreducible k-points) on 4 vCPUs (AMD EPYC), summing to 1.8 min.", "BoltzTraP2, band interpolation and search for valleys (10 atoms, 20 bands, 160 irreducible k-points): 10 s on 4 vCPUs (AMD EPYC).", "Together these used 88 vCPU-minutes."]}}